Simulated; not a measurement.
{"formula": "Hg2As3Cl", "space_group": "C2/c", "property": "relaxed structure and formation energy", "method": {"name": "r²SCAN+rVV10", "program": "dft"}, "notes": ["A learned potential took the relaxation's first steps, and DFT finished it. No distortion of lower symmetry was looked for, except any that an order of spins or orbitals brings, so the crystal may be unstable against one.", "The values with spin–orbit coupling rest on a further run, with no atom moved. All the others leave it out.", "The hull is built from a list of measured and predicted phases of these elements, in the same method. Most of those were relaxed by a learned potential and then loosely by DFT, which in a few left the potential's cell as it was.", "A label such as As1 counts that element's sites, in the structure's order.", "Our list of phases has no other structure of this formula, so none was compared.", "The gap in r²SCAN+rVV10 is typically 20 to 30% too narrow, by our tests."], "structure": {"cell": {"a": 7.971, "b": 9.221, "c": 8.193, "beta": 100.2}, "sites": [["Hg", "8f", 0.2203, 0.1325, 0.1513], ["As", "4e", 0, 0.2954, 0.25], ["As", "8f", 0.1322, 0.4381, 0.4879], ["Cl", "4e", 0, 0.862, 0.25]], "relaxed_in": "r²SCAN+rVV10", "before_relaxation": {"source": "a calculated one, made by putting other elements into a structure from the Materials Project or the Crystallography Open Database and relaxing it with the learned potential PET-OMat", "space_group": "C2/c", "cell": {"a": 8.316, "b": 9.34, "c": 8.353, "beta": 98.28}, "sites": [["Hg", "8f", 0.2196, 0.1308, 0.1526], ["As", "4e", 0, 0.2955, 0.25], ["As", "8f", 0.1276, 0.4368, 0.4858], ["Cl", "4e", 0, 0.8622, 0.25]]}}, "values": {"formation_energy_eV_per_atom": -0.282, "energy_above_hull_meV_per_atom": 0, "cohesive_energy_eV_per_atom": 2.28, "band_gap_eV": 1.22, "gap_is_direct": false, "least_direct_gap_eV": 1.56, "density_g_per_cm3": 7.41, "volume_Å3_per_atom": 24.69, "magnetic_order": "none", "formation_energy_with_spin_orbit_eV_per_atom": -0.288, "band_gap_with_spin_orbit_eV": 1.22, "least_direct_gap_with_spin_orbit_eV": 1.55, "dimensions_of_bonding": 3, "is_polar": false, "nearest_neighbours_Å": {"As–As": 2.43, "Hg–As": 2.52, "Hg–Cl": 3.08}, "neighbours": {"Hg": "3 As (1 at 2.52, 1 at 2.55 and 1 at 3.05 Å, the nearest two 165° apart), 3 Cl (1 at 3.08, 1 at 3.24 and 1 at 3.44 Å) and 1 Hg at 3.39 Å", "As1": "2 As at 2.43 Å and 2 Hg at 2.55 Å", "As2": "2 As at 2.43 and 2.44 Å and 2 Hg at 2.52 and 3.05 Å", "Cl": "6 Hg (2 at 3.08, 2 at 3.24 and 2 at 3.44 Å)"}, "lowest_mixture_of_other_formulas": [{"formula": "Hg15As8Cl12", "space_group": "P2_1/c", "share_of_atoms": 0.486, "formation_energy_eV_per_atom": -0.526, "structure_is_from": "the Materials Project"}, {"formula": "As", "share_of_atoms": 0.389}, {"formula": "Hg", "share_of_atoms": 0.125}], "energy_above_that_mixture_meV_per_atom": -26}, "notes_on_the_results": {"notes": ["Through its 3 As and 3 Cl, Hg shares edges with 5 Hg, and corners with 8 Hg (Hg–Cl–Hg 93 to 178°).", "The formation energy is relative to solid Hg, grey As and Cl₂ molecules.", "The relaxed crystal is itself among the listed phases, one built by analogy with a form of Hg₂As₃Br.", "No moments survive from a start with parallel spins.", "The band gap is indirect, from a point near k = (0.02, 0.87, 0.34) to a point near k = (0, 0.56, 0). The least direct gap lies at a point near k = (0, 0.53, 0). Here k is in the reciprocal axes of the conventional cell."], "on_the_method": {"known_error": "On compounds with a large volume per atom in our tests, it missed measured formation enthalpies by 0.06 eV per atom and volumes by 1.7% on average. Its competing phases and elements may have used any of our builds. Put on one zero, their energies agreed within 0.13 meV per atom in nine of ten, but about one magnetic run in fifty ended in another state."}}, "run_times": {"relaxation_and_ground_state": ["The learned potential PET-MAD, first guess at the structure, which DFT may not use (12 atoms): 14 s on 4 vCPUs (AMD EPYC).", "r²SCAN+rVV10 single point, 2 runs (12 atoms): 6 s (32 k-points, spin-polarised) and 6 s (24 k-points) on 4 vCPUs (AMD EPYC).", "r²SCAN+rVV10 relaxation, 2 runs (12 atoms): 13 s (32 k-points, 9 steps) and 18 s (147 k-points, 4 steps) on 16 vCPUs (AMD EPYC).", "r²SCAN+rVV10 single point with band energies, 2 runs (12 atoms, 32 k-points): 7 s (bands at 17 k-points) and 8 s (bands at 80 k-points) on 16 vCPUs (AMD EPYC).", "r²SCAN+rVV10 single point with band energies, 2 runs (12 atoms, 32 k-points): 20 s (bands at 70 k-points) and 32 s (bands at 44 k-points) on 4 vCPUs (Intel Xeon).", "r²SCAN+rVV10+SOC single point with band energies (12 atoms, 24 k-points, bands at 14 k-points): 26 s on 4 vCPUs (Intel Xeon 6975P-C).", "Together these used 19 vCPU-minutes."]}}